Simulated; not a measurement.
{"subject": "A step of wet etching: the Si–O bond of Si(OH)₃–OSiF₃, attacked in water by F⁻, with 3 further water molecules", "context": "The cluster is a free molecule that stands for one site of SiO₂, with no lattice to hold it. The etchant is met in ammonium fluoride and buffered HF. Clusters and etchants are crossed systematically, so this needn't be a workable etch, and one step's rate isn't a film's etch rate.", "cluster_smiles": "O[Si:1](O)(O)[O:2][Si](F)(F)F", "etchant_smiles": "[F-:3]", "numbered_atoms": "1 is the centre, 2 leaves it, and 3 or an atom like it attacks. Protons on N, O, S and halogens are free to move, so the names are of the starting forms.", "total_charge": -1, "method": {"search": "A learned potential (OrbMol-v2), with a correction for the solvent that we fitted to DFT, searched at random for the complexes, intermediates and saddles, with protons passing directly or by way of the other molecules. It kept only paths on which the named etchant breaks the named bond, though a water may bind the centre too, and which leave the cluster's other bonds whole. So an attack by another of the molecules, on another bond or on a capping group may be faster. Most of that search ran on a quicker network that we taught to copy the potential, which then refined the lowest. All structures are closed shells, so no path by way of radicals, or of the solid's own electrons and holes, was searched.", "structures_and_vibrations": "B3LYP-D4 in PySCF, in a C-PCM continuum of water with SMD's radii (but at least 2 Å for metals), then converged the lowest candidates, followed each saddle downhill to both its ends by relaxations in short steps, and gave the vibrations, by differences of its forces. Its basis is def2-SVP on H to F, and def2-TZVP on heavier atoms without the main groups' f functions, with diffuse functions on N, chalcogens and halogens. Every structure, vibration and energy here is from DFT or beyond. ", "energies": "Final energies are single points by PySCF, in the def2-TZVPD basis with density fitting, in SMD's continuum of water at 25 °C, with SMD18's radii for Br and I and at least 2 Å for each metal. Elements past Kr have def2's scalar-relativistic core potentials, and there is no other relativity, no spin–orbit coupling and no counterpoise correction. The second continuum is C-PCM, with 1.2 times the van der Waals radii (1.32 Å for H, and at least 2.4 Å for metals) and no surface tensions. The values in a vacuum are on the same structures. There most ions with two or more negative charges don't bind their last electrons, which only the basis holds in. CCSD(T) is a composite estimate of its basis limit in a vacuum, with ωB97M-V's solvation energy added: Hartree–Fock in quadruple zeta, MP2's correlation extrapolated from triple and quadruple zeta (both by PySCF), and Psi4's DLPNO-CCSD(T) less its local MP2 in triple zeta, with its normal cut-offs, but for a tight one on pairs and looser ones on triples. The bases are jun-cc-pV(n+d)Z for H, B to F and Al to Cl, cc-pwCVnZ for the d block, and aug-cc-pwCVnZ less its highest diffuse shell for the heavier p block, with core potentials from Cu on. The d block's outer cores and the heavier p block's d shells are correlated, and other cores are frozen. On 14 small reactions of ours, the local approximation was 0.014 eV (0.6% of their mean size) from canonical CCSD(T) on average, and at most 0.04 eV (3%), and bound every complex a little too weakly.", "charges_and_bond_orders": "Charges, Wiberg's bond orders (both in intrinsic atomic orbitals) and frontier levels are ωB97M-V's in SMD. Atoms are numbered by their lines in that point's own structure, and angles are in degrees.", "free_energies": "A free energy adds to each method's energy the zero-point and thermal terms of a rigid rotor and harmonic oscillator, with Grimme's free-rotor entropy for soft modes, at 1 mol/L. Each state is the lowest arrangement that was found for it, with no symmetry number or entropy of conformers, so values are for one bond. Changes of conformer and of hydrogen bonds, the moves of protons away from an intermediate's centre or within the reactants' and products' complexes, and a metal's uptake of water are all taken to be fast.", "barriers_and_rates": "The barrier is the largest rise in free energy along the path, from the separate reactants, their complex, or any intermediate that is reached before that rise's top. B3LYP-D4, with estimated thermal terms, judges which minima off the path are so reached. But where such a minimum seemed deep enough to raise the barrier, and its way in lay within about 30 kJ/mol of that top, ωB97M-V at 25 °C settles it for all methods. Every method's barrier is along the path that is lowest by ωB97M-V, which needn't be its own lowest. Rates are Eyring's, with no tunnelling or recrossing. The continuum is that of pure water at 25 °C at every temperature, which is a rough stand-in for a hot or concentrated bath, and its own entropy is counted in the energy. Bringing molecules together costs a gas's entropy here, so a barrier from the separate reactants probably grows too fast with temperature, by roughly 15 kJ/mol in 100 K, and these rates give no reliable activation energy."}, "known_errors": "These calculations missed their check against measurements, in every method. On 31 measured rates of molecules in water, ωB97M-V's barriers are 13 kJ/mol (17%) off on average, which is over a hundredfold in rate. It orders 49 of 53 clearly different pairs of molecules' rates rightly, but its differences are about as far off as the measured ones are large. Against 19 etch rates of Si, Ge and their compounds, each taken as one site's barrier, it's 27 kJ/mol (30%) off, and orders only 16 of 21 clear pairs rightly, so it doesn't predict selectivities. Its 22 activation energies are 30 kJ/mol (51%) too low on average. No molecule tested an oxidation, fluoride's attack on Si, or any bond of Si or Ge but Si–O, and nothing tested HfO₂, ZrO₂, a low-k film or any III–V compound but AlN. For Si–O bonds, ωB97M-V's barriers are 13 kJ/mol (19%) too high on average for four methylsiloxanes with H₃O⁺ and OH⁻, but 30 (30%) too low against six etch rates of silica. In our own tests, three new searches in place of the one, with an earlier and less thorough way of following them up, moved 102 barriers by 4 kJ/mol (6%) on average, 13 of them by over 10, and by at most 26. Converging and vibrating the structures again in a triple-zeta basis on every atom moved 21 smaller cases' barriers by 1.2 kJ/mol (1.4%) on average, and by at most 4. The forces leave out the grid's response. Adding it, on a finer grid, moved 34 structures' free energies by 0.3 kJ/mol on average (0.4% of a typical barrier), and by at most 3.", "separate_reactants": {"about": "The zero of every level is the cluster alone at 1 mol/L, and the etchant together with its waters at 1 mol/L, each in the continuum.", "cluster": {"centre": "Si2", "centre's_charge": 1.99, "centre's_neighbours": [{"atoms": "Si2–O5", "group": "O(Si), which leaves", "length_ang": 1.644, "bond_order": 0.64, "charge": -1.03, "hydrogen_bonds_accepted": 0}, {"atoms": "Si2–O1", "group": "OH", "length_ang": 1.629, "bond_order": 0.77, "charge": -0.91, "hydrogen_bonds_accepted": 0, "angle_from_the_leaving_atom": 103}, {"atoms": "Si2–O3", "group": "OH", "length_ang": 1.623, "bond_order": 0.77, "charge": -0.91, "hydrogen_bonds_accepted": 0, "angle_from_the_leaving_atom": 111}, {"atoms": "Si2–O4", "group": "OH", "length_ang": 1.623, "bond_order": 0.77, "charge": -0.91, "hydrogen_bonds_accepted": 0, "angle_from_the_leaving_atom": 111}], "highest_filled_eV": -11.769, "lowest_empty_eV": 0.443, "imaginary_modes_counted_as_real_per_cm": ["36i"]}, "etchant_with_its_waters": {"molecules": "F⁻ + 3 H₂O", "highest_filled_eV": -11.043, "imaginary_modes_counted_as_real_per_cm": ["44i"]}}, "mechanism": "associative: the centre takes a new group, and the bond breaks afterwards", "lowest_path_found": [{"point": "the reactants' complex", "molecules": "Si₂H₃O₄F₃ + F⁻ + 3 H₂O", "free_energy_at_25_C_kJ_per_mol": {"ωB97M-V": 8.2, "PBE0-D3(BJ)": 0.2, "r²SCAN-D4": -3.9, "LC-ωPBE-D3(BJ)": 11.1, "ωB97M-V in C-PCM": -1.1}, "energy_without_thermal_terms_by_ωB97M-V_kJ_per_mol": -68.7, "centre": "Si2", "centre's_charge": 1.95, "centre's_neighbours": [{"atoms": "Si2–O5", "group": "O(Si), which leaves", "length_ang": 1.654, "bond_order": 0.63, "charge": -1.02, "hydrogen_bonds_accepted": 0}, {"atoms": "Si2–O1", "group": "OH", "length_ang": 1.626, "bond_order": 0.78, "charge": -0.95, "hydrogen_bonds_accepted": 0, "angle_from_the_leaving_atom": 105}, {"atoms": "Si2–O3", "group": "OH", "length_ang": 1.624, "bond_order": 0.78, "charge": -0.95, "hydrogen_bonds_accepted": 0, "angle_from_the_leaving_atom": 106}, {"atoms": "Si2–O4", "group": "OH", "length_ang": 1.624, "bond_order": 0.78, "charge": -0.95, "hydrogen_bonds_accepted": 0, "angle_from_the_leaving_atom": 105}]}, {"point": "saddle 1", "what": "Between the two ends of its descents, Si2–F10 forms.", "unstable_mode_per_cm": "140i", "that_mode_mostly_changes": ["Si2–F10"], "free_energy_at_25_C_kJ_per_mol": {"ωB97M-V": 24.4, "PBE0-D3(BJ)": 29.8, "r²SCAN-D4": 19.1, "LC-ωPBE-D3(BJ)": 34.9, "ωB97M-V in C-PCM": 20.0}, "energy_without_thermal_terms_by_ωB97M-V_kJ_per_mol": -55.5, "centre": "Si2", "centre's_charge": 1.92, "centre's_neighbours": [{"atoms": "Si2–O5", "group": "O(Si), which leaves", "length_ang": 1.685, "bond_order": 0.58, "charge": -1.03, "hydrogen_bonds_accepted": 0}, {"atoms": "Si2–O1", "group": "OH", "length_ang": 1.645, "bond_order": 0.74, "charge": -0.92, "hydrogen_bonds_accepted": 0, "angle_from_the_leaving_atom": 99}, {"atoms": "Si2–O3", "group": "OH", "length_ang": 1.645, "bond_order": 0.74, "charge": -0.92, "hydrogen_bonds_accepted": 0, "angle_from_the_leaving_atom": 99}, {"atoms": "Si2–O4", "group": "OH", "length_ang": 1.627, "bond_order": 0.78, "charge": -0.93, "hydrogen_bonds_accepted": 0, "angle_from_the_leaving_atom": 99}, {"atoms": "Si2–F10", "group": "F", "length_ang": 2.356, "bond_order": 0.17, "charge": -0.68, "hydrogen_bonds_accepted": 2, "angle_from_the_leaving_atom": 174}]}, {"point": "intermediate 1", "what": "an adduct", "molecules": "Si₂H₃O₄F₄⁻ + 3 H₂O", "free_energy_at_25_C_kJ_per_mol": {"ωB97M-V": -2.4, "PBE0-D3(BJ)": 5.1, "r²SCAN-D4": -3.1, "LC-ωPBE-D3(BJ)": 6.9, "ωB97M-V in C-PCM": -8.7}, "energy_without_thermal_terms_by_ωB97M-V_kJ_per_mol": -86.8, "centre": "Si2", "centre's_charge": 1.92, "centre's_neighbours": [{"atoms": "Si2–O5", "group": "O(Si), which leaves", "length_ang": 1.765, "bond_order": 0.49, "charge": -1.04, "hydrogen_bonds_accepted": 0}, {"atoms": "Si2–O1", "group": "OH", "length_ang": 1.677, "bond_order": 0.7, "charge": -0.92, "hydrogen_bonds_accepted": 0, "angle_from_the_leaving_atom": 90}, {"atoms": "Si2–O3", "group": "OH", "length_ang": 1.681, "bond_order": 0.68, "charge": -0.89, "hydrogen_bonds_accepted": 1, "angle_from_the_leaving_atom": 89}, {"atoms": "Si2–O4", "group": "OH", "length_ang": 1.683, "bond_order": 0.67, "charge": -0.88, "hydrogen_bonds_accepted": 1, "angle_from_the_leaving_atom": 89}, {"atoms": "Si2–F10", "group": "F", "length_ang": 1.737, "bond_order": 0.48, "charge": -0.66, "hydrogen_bonds_accepted": 0, "angle_from_the_leaving_atom": 179}]}, {"point": "saddle 2", "what": "Between the two ends of its descents, Si2–O5 breaks.", "unstable_mode_per_cm": "151i", "that_mode_mostly_changes": ["Si2–O5"], "free_energy_at_25_C_kJ_per_mol": {"ωB97M-V": 21.9, "PBE0-D3(BJ)": 28.0, "r²SCAN-D4": 18.8, "LC-ωPBE-D3(BJ)": 34.3, "ωB97M-V in C-PCM": 17.0}, "energy_without_thermal_terms_by_ωB97M-V_kJ_per_mol": -60.7, "centre": "Si2", "centre's_charge": 1.95, "centre's_neighbours": [{"atoms": "Si2–O5", "group": "O(Si), which leaves", "length_ang": 2.294, "bond_order": 0.21, "charge": -1.05, "hydrogen_bonds_accepted": 2}, {"atoms": "Si2–O1", "group": "OH", "length_ang": 1.647, "bond_order": 0.74, "charge": -0.91, "hydrogen_bonds_accepted": 0, "angle_from_the_leaving_atom": 82}, {"atoms": "Si2–O3", "group": "OH", "length_ang": 1.653, "bond_order": 0.71, "charge": -0.9, "hydrogen_bonds_accepted": 0, "angle_from_the_leaving_atom": 80}, {"atoms": "Si2–O4", "group": "OH", "length_ang": 1.63, "bond_order": 0.78, "charge": -0.93, "hydrogen_bonds_accepted": 0, "angle_from_the_leaving_atom": 86}, {"atoms": "Si2–F10", "group": "F", "length_ang": 1.652, "bond_order": 0.55, "charge": -0.63, "hydrogen_bonds_accepted": 0, "angle_from_the_leaving_atom": 177}]}, {"point": "the products' complex", "molecules": "SiH₃O₃F + SiOF₃⁻ + 3 H₂O", "free_energy_at_25_C_kJ_per_mol": {"ωB97M-V": -9.7, "PBE0-D3(BJ)": -15.8, "r²SCAN-D4": -20.3, "LC-ωPBE-D3(BJ)": -2.7, "ωB97M-V in C-PCM": -17.5}, "energy_without_thermal_terms_by_ωB97M-V_kJ_per_mol": -86.3, "centre": "Si2", "centre's_charge": 1.99, "centre's_neighbours": [{"atoms": "Si2–O5", "group": "O(Si), which leaves", "length_ang": 3.674, "bond_order": 0, "charge": -1.05, "hydrogen_bonds_accepted": 3}, {"atoms": "Si2–O1", "group": "OH", "length_ang": 1.622, "bond_order": 0.78, "charge": -0.95, "hydrogen_bonds_accepted": 0}, {"atoms": "Si2–O3", "group": "OH", "length_ang": 1.62, "bond_order": 0.79, "charge": -0.95, "hydrogen_bonds_accepted": 0}, {"atoms": "Si2–O4", "group": "OH", "length_ang": 1.623, "bond_order": 0.78, "charge": -0.95, "hydrogen_bonds_accepted": 0}, {"atoms": "Si2–F10", "group": "F", "length_ang": 1.617, "bond_order": 0.6, "charge": -0.6, "hydrogen_bonds_accepted": 0}]}], "barrier": {"at_25_C_kJ_per_mol": {"ωB97M-V": 24.4, "PBE0-D3(BJ)": 29.8, "r²SCAN-D4": 23.0, "LC-ωPBE-D3(BJ)": 34.9, "ωB97M-V in C-PCM": 25.6}, "range_over_the_methods_kJ_per_mol": 11.9, "that_range_as_percent_of_ωB97M-V's_barrier": 49, "by_ωB97M-V_it_runs": "from the separate reactants to saddle 1", "its_parts_by_ωB97M-V_kJ_per_mol": {"energy_in_a_vacuum": -158.0, "the_continuum": 102.5, "zero_point_energy": 16.4, "thermal_enthalpy": -5.7, "minus_T_times_entropy": 69.1}, "the_same_rise_by_the_structures'_B3LYP-D4_kJ_per_mol": 33.4}, "rates": [{"celsius": 25, "barrier_by_ωB97M-V_kJ_per_mol": 24.4, "log10_of_the_rate_per_second_with_1_mol_per_L_of_etchant": {"ωB97M-V": 8.5, "PBE0-D3(BJ)": 7.6, "r²SCAN-D4": 8.8, "LC-ωPBE-D3(BJ)": 6.7, "ωB97M-V in C-PCM": 8.3}, "log10_of_the_dilute_rate_constant_from_the_separate_reactants_by_ωB97M-V_L_per_mol_s": 8.5}, {"celsius": 80, "barrier_by_ωB97M-V_kJ_per_mol": 36.6, "log10_of_the_rate_per_second_with_1_mol_per_L_of_etchant": {"ωB97M-V": 7.5, "PBE0-D3(BJ)": 6.6, "r²SCAN-D4": 8.2, "LC-ωPBE-D3(BJ)": 5.9, "ωB97M-V in C-PCM": 8.1}}], "net_reaction": {"about": "That bond's reaction with the neutral reagent, between separate molecules in the continuum with no explicit water, each at 1 mol/L but for water, which is pure. Against eight measured equilibria, ωB97M-V's net reactions are 28 kJ/mol (109%) too favourable for the four in which HF replaces a borate's OH, and 6 (47%) off on average for the rest. Against the NBS tables (Wagman et al., J. Phys. Chem. Ref. Data 11, Suppl. 2, 1982), ωB97M-V in SMD hydrates a lone HF 14 kJ/mol (43%) too weakly, and a water 4 kJ/mol (16%) too strongly, which by itself makes the side with HF too high.", "smiles": "F + O[Si](O)(O)O[Si](F)(F)F >> O[Si](F)(F)F + O[Si](O)(O)F", "free_energy_at_25_C_kJ_per_mol": {"ωB97M-V": -34.9, "PBE0-D3(BJ)": -33.1, "r²SCAN-D4": -37.2, "LC-ωPBE-D3(BJ)": -32.0, "CCSD(T)": -33.7, "ωB97M-V in C-PCM": -31.2}, "energy_without_thermal_terms_by_ωB97M-V_kJ_per_mol": -23.5}, "starts_in_the_search": 9132, "series": ["Si(OH)₃ bound to another Si through O, in which what changes is the group that leaves", "Si(OH)₃–OSiF₃ with each etchant"], "structures_ang": {"the separate cluster": ["O -0.281 1.280 1.276", "Si -0.908 -0.029 0.536", "O -2.305 0.234 -0.246", "O -1.263 -1.268 1.523", "O 0.275 -0.456 -0.522", "Si 1.671 -0.263 -1.237", "F 1.926 1.240 -1.670", "F 1.758 -1.148 -2.545", "F 2.882 -0.685 -0.307", "H -0.795 1.749 1.951", "H -2.367 0.950 -0.896", "H -0.592 -1.604 2.136"], "the reactants' complex": ["O -0.438 -0.216 1.423", "Si -0.371 0.923 0.264", "O -1.277 0.567 -1.037", "O 1.145 1.361 -0.118", "O -1.064 2.268 0.934", "Si -1.834 2.962 2.120", "F -2.129 4.483 1.787", "F -1.018 2.942 3.479", "F -3.234 2.280 2.426", "F 1.365 -2.449 -1.411", "O -1.060 -1.876 -2.037", "O 1.139 -2.326 1.146", "O 2.426 -0.155 -1.872", "H 0.166 -1.013 1.352", "H -1.226 -0.360 -1.415", "H 1.638 0.818 -0.801", "H -1.640 -2.507 -1.584", "H -0.126 -2.154 -1.799", "H 1.273 -2.402 0.154", "H 2.021 -2.170 1.515", "H 2.028 -1.067 -1.740", "H 2.216 0.089 -2.786"], "saddle 1": ["O 0.388 2.187 -0.484", "Si -0.673 0.930 -0.484", "O -1.099 0.300 -1.942", "O -0.674 -0.063 0.805", "O -2.085 1.793 -0.163", "Si -3.255 1.964 0.873", "F -2.762 2.342 2.336", "F -4.155 0.664 1.037", "F -4.238 3.128 0.426", "F 1.322 -0.141 -1.133", "O 1.143 -2.747 -1.201", "O 1.125 -1.985 1.505", "O 3.093 -0.133 0.785", "H 1.281 1.898 -0.733", "H -0.362 -0.183 -2.349", "H 0.026 -0.741 0.988", "H 1.191 -1.755 -1.264", "H 0.263 -2.979 -1.534", "H 1.935 -1.432 1.435", "H 1.114 -2.473 0.652", "H 2.488 -0.097 -0.004", "H 3.932 -0.481 0.449"], "intermediate 1": ["O -1.277 -2.542 -0.403", "Si -1.390 -0.875 -0.539", "O -1.189 -0.106 -2.020", "O -1.643 0.056 0.840", "O 0.351 -0.741 -0.281", "Si 1.507 -1.598 0.323", "F 1.974 -2.828 -0.579", "F 1.207 -2.230 1.757", "F 2.831 -0.728 0.522", "F -3.104 -0.980 -0.803", "O 0.487 2.154 -2.077", "O 0.385 1.170 2.249", "O 1.964 2.290 0.315", "H -2.124 -3.001 -0.492", "H -2.022 0.053 -2.487", "H -2.573 0.238 1.039", "H -0.076 1.351 -2.037", "H 0.986 2.163 -1.230", "H -0.394 0.790 1.769", "H 0.013 1.802 2.881", "H 1.399 1.911 1.035", "H 2.689 1.653 0.220"], "saddle 2": ["O -1.189 0.432 2.156", "Si -1.007 -1.089 1.553", "O 0.286 -1.984 2.067", "O -1.670 -1.460 0.111", "O 0.670 -0.086 0.353", "Si 2.163 -0.240 0.797", "F 3.126 0.793 0.029", "F 2.478 0.054 2.340", "F 2.847 -1.656 0.495", "F -2.176 -1.774 2.498", "O -0.158 -0.959 -2.126", "O -0.182 2.304 -0.678", "O -1.143 1.469 -3.098", "H -0.603 1.096 1.766", "H 0.097 -2.610 2.782", "H -1.182 -1.284 -0.728", "H -0.541 -0.166 -2.568", "H 0.373 -0.583 -1.391", "H 0.586 2.893 -0.731", "H 0.171 1.454 -0.314", "H -0.834 1.869 -2.247", "H -2.110 1.528 -3.067"], "the products' complex": ["O 1.934 2.257 1.092", "Si 0.323 2.106 0.975", "O -0.279 0.750 1.627", "O -0.178 2.347 -0.550", "O -0.956 -1.204 0.021", "Si -1.488 -2.607 0.431", "F -0.743 -3.840 -0.278", "F -3.039 -2.860 0.103", "F -1.370 -2.937 1.998", "F -0.219 3.316 1.900", "O 3.257 0.258 -0.077", "O 1.231 -0.823 -1.526", "O -2.127 0.739 -1.416", "H 2.482 1.531 0.678", "H -0.539 -0.017 1.034", "H -0.954 1.818 -0.888", "H 2.538 -0.186 -0.600", "H 3.549 -0.405 0.567", "H 0.426 -0.978 -0.966", "H 0.957 -0.153 -2.170", "H -1.804 -0.053 -0.910", "H -3.000 0.940 -1.045"]}, "run_times": ["search by a learned potential (OrbMol-v2) plus a model of solvation, 3 runs (10 to 22 atoms): 83 to 1,045 s each on 16 vCPUs (Intel Xeon).", "convergence of saddles, with the descents to their ends, by B3LYP-D4 in C-PCM water, in PySCF, 2 runs (22 atoms): 533 to 945 s each on 8 vCPUs (AMD EPYC).", "relaxation of the lowest candidates by B3LYP-D4 in C-PCM water, in PySCF, 3 runs (22 atoms): 453 to 1,146 s each on 8 vCPUs (AMD EPYC, Intel Xeon).", "vibrations by B3LYP-D4 in C-PCM water, in PySCF, 6 runs (12 to 22 atoms): 113 to 841 s each on 16 vCPUs (AMD EPYC, Intel Xeon).", "relaxation of the lowest candidates by B3LYP-D4 in C-PCM water, in PySCF, 5 runs (2 to 12 atoms): 12 to 435 s each on 4 vCPUs (AMD EPYC, Intel Xeon).", "vibrations by B3LYP-D4 in C-PCM water, in PySCF, 4 runs (2 to 10 atoms): 7 to 75 s each on 4 vCPUs (AMD EPYC, Intel Xeon).", "search by a learned potential (OrbMol-v2) plus a model of solvation, 3 runs (2 to 8 atoms): 11 to 142 s each on 4 vCPUs (AMD EPYC).", "def2-TZVPD single points in PySCF, in four functionals in SMD water, and in ωB97M-V also in C-PCM and a vacuum, 10 runs (2 to 22 atoms): 11 to 992 s each on 4 vCPUs (AMD EPYC, Intel Xeon)."]}